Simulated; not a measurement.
{"formula": "CrO(PO4)", "space_group": "P4/n", "property": "band gap", "method": {"name": "HSE06, without phonons or spin–orbit coupling", "program": "dft", "known_error": "In our tests on 44 magnetic insulators of 3d metals, HSE06 missed the measured gap, mostly an edge of absorption, by 0.7 eV on average, and was usually too wide."}, "notes": ["The least direct gap is taken within one spin.", "HSE06's band edges were sought on its k-mesh, at points where the ground state's bands lie at or near their edges, and where its own levels pointed to a narrower gap. So a place that symmetry doesn't fix is usually taken from those bands, and is only rough.", "Excitations within a partly filled d shell can absorb light far below this gap.", "Coordinates of k are in the reciprocal axes of the conventional cell.", "The remaining notes are on the crystal's structure and ground state.", "r²SCAN+U+rVV10 can choose the wrong magnetic order, or give one to a crystal that really has none."], "caution": "The crystal's structure or ground state is in some doubt; see the notes after the results.", "values": {"band_gap_eV": 3.37, "gap_type": "indirect, but nearly direct", "valence_top_at": "A", "conduction_bottom_at": "near k = (0.5, 0.5, 0.31)", "least_direct_gap_eV": 3.4, "least_direct_gap_at": "near k = (0.5, 0.5, 0.45)", "sizes_of_the_largest_moments_within_atomic_spheres_μB": {"Cr": 0.85, "O": 0.2}}, "structure": {"origin_choice": 2, "cell": {"a": 5.863, "c": 4.436}, "sites": [["Cr", "2c", 0.25, 0.25, 0.3004], ["P", "2a", 0.25, 0.75, 0], ["O", "2c", 0.25, 0.25, 0.6479], ["O", "8g", 0.0499, 0.6801, 0.798]], "relaxed_in": "r²SCAN+U+rVV10 (U = 1 eV on Cr)", "starting_structure": "a calculated one from the Materials Project"}, "ground_state": {"method": "r²SCAN+U+rVV10", "program": "dft", "energy_above_hull_meV_per_atom": 37, "band_gap_eV": 1.81, "magnetic_order": "ferromagnetic"}, "notes_on_the_results": {"notes": ["At their nearest, the two edges' k-points lie 0.27 Å⁻¹ apart.", "Both edges belong to the majority spin.", "The remaining notes are on the crystal's structure and ground state.", "Only estimates put some other structures of this formula higher, so one may still be lower. They rest partly on a stored DFT result in the DFT code's r²SCAN+U, shifted by a fit to the scale of the DFT code's r²SCAN+U+rVV10, and partly on a structure that a learned potential relaxed, and DFT didn't."]}, "run_times": {"this_property": ["HSE06 single point with band energies (14 atoms, 54 k-points, bands at 8 k-points, spin-polarised): 25 s on 16 vCPUs (AMD EPYC)."]}}